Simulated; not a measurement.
{"formula": "Ag2Au6Zn", "space_group": "P4_2/mnm", "property": "optical response and colour of a metal", "method": {"name": "r²SCAN", "program": "dft", "known_error": "In our tests on 21 metals, its reflectance near 633 nm missed the measured one by 4 percentage points in the median, but by 19 to 28 in copper, TiN and AuAl₂, and in an earlier test by 38 in VN."}, "notes": ["The spectrum is that of independent particles, without local fields or spin–orbit coupling. The free electrons' damping isn't calculated, but taken as 0.1 eV. The transitions between bands are smeared by 0.1 eV, and their lifetimes, which would smooth peaks and dips, are left out.", "A reflectance is a flat surface's at normal incidence, and the colour is that of its mirror reflection in daylight. They and ε are means over polarisations. The film is free-standing and has that mean ε, and the sunlight is AM1.5G. The sphere is far smaller than the wavelength, and a value for a range is a mean over photon energy. The dip is the lowest clear local minimum from 390 to 750 nm, and its place is only rough.", "r²SCAN puts the filled d bands of Ag and Au too high, so any transitions from them begin too low, in a true metal by some tenths of an eV.", "The lowest plasmon is taken as the first energy at which ε₁ rises through zero with an ε₂ under 2, or under 5 if that zero is sharp."], "structure": {"cell": {"a": 8.724, "c": 4.037}, "sites": [["Ag", "4f", 0.327, 0.327, 0], ["Au", "4g", 0.3476, 0.6524, 0], ["Au", "8i", 0.0035, 0.6713, 0], ["Zn", "2a", 0, 0, 0]], "relaxed_in": "r²SCAN", "starting_structure": "a calculated one from the Alexandria database"}, "values": {"unscreened_plasma_energy_of_free_electrons_eV": 7.26, "least_unscreened_plasma_energy_over_polarisations_eV": 6.92, "polarisation_of_plasmon_and_onset": "along c", "lowest_plasmon_eV": null, "interband_onset_eV": null, "reflectance_percent": {"450 nm": 39, "550 nm": 83, "633 nm": 90, "650 nm": 91}, "permittivity_at_633_nm": {"ε1": -15, "ε2": 3.4}, "dip_in_reflectance": {"wavelength_nm": 440, "reflectance_percent": 38}, "interband_ε2": {"0.5 eV": 99, "0.75 eV": 35, "1 eV": 16, "1.25 eV": 8.5, "1.5 eV": 5.3, "2 eV": 2.6, "3 eV": 7.3, "5 eV": 4.4}, "plasmonic_quality_−ε1/ε2_at_633_nm": 4.5, "colour_CIELAB": {"L*": 92, "a*": -3, "b*": 35, "C*": 35}, "sunlight_absorbed_by_an_opaque_piece_percent": 18, "daylight_through_a_10_nm_film_percent": 58, "width_of_hyperbolic_range_eV": 0.0, "absorption_of_a_small_sphere_in_water_um2_per_um3": {"400 to 700 nm": 33, "700 to 1350 nm": 1.0}, "mean_interband_ε2_from_800_to_2500_nm": 24}, "ground_state": {"method": "r²SCAN", "program": "dft", "energy_above_hull_meV_per_atom": 17, "magnetic_order": "none"}, "notes_on_the_results": {"notes": ["The free electrons' plasma energy is 7.26 eV (6.9 across c and 7.9 along c). The plasmon is given for light polarised along c, where the crystal conducts best. That polarisation's ε₁ first rises through zero at 5.57 eV, but with an ε₂ of 4.2 that is too damped to count as a plasmon. With such a loss a zero counts only if its width is under a fifth of its energy, and this one's width is more than that energy. That polarisation has no plasmon up to 22 eV.", "Up to 8 eV, the mean ε₂ of the transitions between bands has a local peak of 8.0 at 3.3 eV. For light polarised along c, the ε₂ of the transitions between bands is already over 1 at 0.3 eV, the lowest energy that is looked at, so no onset is given.", "At 633 nm, depending on the polarisation, it reflects 89% across c and 92% along c, a contrast of 3 points.", "Between 0.5 and 5 eV, a small sphere of it in water absorbs with its most prominent peak at 2.49 eV, where its cross-section for each volume is 73 μm² per μm³ and ε is −3.9 + 3.4i for the polarisation that absorbs most. The sphere's plasmon needs ε₁ near −3.5 and a small ε₂."]}, "run_times": {"this_property": ["r²SCAN single point with independent-particle optics (18 atoms, 192 k-points, 96-point k-mesh for the optics, 259 bands, k·p interpolation between the k-points): 4.5 min on 4 vCPUs (Intel Xeon)."]}}